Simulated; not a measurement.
{"formula": "TiTe2", "space_group": "P-3m1", "property": "thermal expansion", "method": {"name": "the quasi-harmonic approximation to first order (Grüneisen's relation), by finite displacements in r²SCAN+rVV10", "program": "The DFT code for the forces and stresses, with our own scripts for the phonons and their sums", "known_error": "In our test of r²SCAN+rVV10 on four simple layered crystals, none of them a halide, a metal or a magnet, the mean coefficient was up to 15% from the measured one, and an axis's up to a third."}, "notes": ["The phonons are frozen waves at the 13 distinct wavevectors of a superlattice 15.1 Å across, in supercells of up to 12 atoms, with the crystal pulled and pushed by up to 0.8%. The modes that bend and part the layers lie in a small part of the zone, so our own scripts interpolate the force constants to a dense mesh, leaving out the long-range field of any polar mode.", "The modes and the stiffness are kept as at 0 K, so above 300 K a real crystal's coefficient usually rises further than these do.", "The full quasi-harmonic approximation, which lets the crystal soften as it swells, is no surer than the first order. Here the full approximation takes each frequency as a straight line in the strain. In our test on seven cubic crystals, a fifth to a third of its rise over the first-order value came from that simplification.", "The listed modes are at the volume of 0 K, and their Grüneisen parameters are for pressure from all sides. A single mode's is less sure than a group's, above all at a low frequency.", "In a metal the axes are much less sure than their mean.", "Left out are defects, melting and other changes of phase, and any anharmonicity beyond the modes' shift with strain.", "A mean coefficient is over the directions, and at one temperature unless a range is named. The bulk moduli are Reuss's bound. Those at 0 and 300 K are the static lattice's at those temperatures' volumes, so they have only the softening that comes from swelling. The modes are grouped by frequency, and their Grüneisen parameters are weighted by heat capacity. Those, the thermal pressures and any compliances are at the volume of 0 K with zero-point motion, and the mean coefficient is the thermal pressure over three times the modulus there.", "Wavevectors q are in the reciprocal axes of the conventional cell.", "The values leave out spin–orbit coupling."], "caution": "Some of these results are doubtful; see the notes after them.", "values": {"mean_linear_expansion_at_300_K_1e-6_per_K": 16.7, "expansion_by_axis_at_300_K_1e-6_per_K": {"a": 14.1, "b": 14.1, "c": 22}, "thermal_pressure_by_axis_at_300_K_MPa_per_K": {"a": 1.8, "b": 1.8, "c": 1.2}, "compliances_at_0_K_per_TPa": {"S11 + S12": 11.5, "S13": -5.57, "S33": 36.0}, "mean_linear_expansion_by_temperature_1e-6_per_K": {"100 K": 13.2, "200 K": 16.0, "300 K": 16.7, "400 K": 16.9, "500 K": 17.0, "700 K": 17.1, "1000 K": null, "1300 K": null}, "mean_linear_expansion_from_300_to_1000_K_1e-6_per_K": null, "fully_quasi_harmonic_expansion_at_300_K_1e-6_per_K": 19.2, "electrons_part_of_expansion_1e-6_per_K": -0.1, "mean_gruneisen_parameter_at_300_K": 0.93, "mean_frequency_by_third_of_the_modes_cm-1": {"lowest": 74, "middle": 120, "highest": 212}, "gruneisen_parameter_by_third_of_the_modes": {"lowest": 1.1, "middle": 0.8, "highest": 0.9}, "part_of_mean_expansion_by_third_of_the_modes_1e-6_per_K": {"lowest": 6.9, "middle": 4.7, "highest": 5.2}, "thermal_pressure_at_300_K_MPa_per_K": 1.4, "zero_point_swelling_percent_of_volume": 0.46, "volume_at_300_K_Å3_per_atom": 27.76, "density_at_300_K_g_per_cm3": 6.04, "static_bulk_modulus_GPa": 28, "bulk_modulus_at_0_K_GPa": 27, "bulk_modulus_at_300_K_GPa": 24, "heat_capacity_at_constant_pressure_at_300_K_J_per_K_mol_atoms": 24.5, "specific_heat_at_300_K_J_per_g_K": 0.243, "electrons_part_of_heat_capacity_J_per_K_mol_atoms": 0.3, "calculated_wavevectors": [{"at": "Γ", "modes_as_cm-1_and_gruneisen_parameter": [[102, 0.6], [102, 0.6], [145, 0.8], [173, 1.26], [173, 1.26], [270, 0.89]]}, {"at": "q = (0, 0, 1/4)", "modes_as_cm-1_and_gruneisen_parameter": [[18, 5.0], [18, 5.0], [28, 6.2], [101, 0.5], [101, 0.5], [141, 0.6], [172, 1.22], [172, 1.22], [275, 0.69]]}, {"at": "A", "modes_as_cm-1_and_gruneisen_parameter": [[26, 5.1], [26, 5.1], [42, 6.5], [100, 0.4], [100, 0.4], [137, 0.3], [173, 1.19], [173, 1.19], [281, 0.77]]}, {"at": "q = (1/4, 0, 0)", "modes_as_cm-1_and_gruneisen_parameter": [[48, 2.3], [55, 0.7], [81, 0.9], [104, 0.7], [116, 0.6], [132, 0.6], [154, 1.4], [216, 0.62], [254, 0.8]]}, {"at": "q = (1/4, 0, 1/4)", "modes_as_cm-1_and_gruneisen_parameter": [[51, 2.7], [59, 1.2], [80, 0.8], [102, 0.6], [118, 0.7], [130, 0.5], [154, 1.4], [214, 0.64], [259, 0.7]]}, {"at": "q = (1/4, 0, 1/2)", "modes_as_cm-1_and_gruneisen_parameter": [[48, 3.0], [58, 1.0], [75, 0.1], [103, 0.6], [122, 1.0], [131, 0.6], [156, 1.5], [214, 0.67], [260, 0.78]]}, {"at": "q = (0, 1/4, 1/4)", "modes_as_cm-1_and_gruneisen_parameter": [[45, 2.2], [54, 0.4], [76, 0.4], [104, 0.7], [120, 0.8], [133, 0.8], [157, 1.5], [217, 0.64], [255, 0.78]]}, {"at": "M", "modes_as_cm-1_and_gruneisen_parameter": [[88, 0.8], [92, 1.6], [102, 0.6], [106, 0.6], [123, 2.2], [123, 0.7], [140, 0.6], [199, 1.35], [261, 0.46]]}, {"at": "q = (1/2, 0, 1/4)", "modes_as_cm-1_and_gruneisen_parameter": [[86, 1.1], [86, 0.5], [105, 0.7], [107, 0.7], [123, 2.3], [123, 0.8], [141, 0.7], [199, 1.32], [259, 0.47]]}, {"at": "L", "modes_as_cm-1_and_gruneisen_parameter": [[80, 0.6], [83, 0.3], [108, 0.8], [109, 0.9], [123, 0.8], [125, 2.3], [143, 0.8], [198, 1.24], [258, 0.49]]}, {"at": "q = (1/4, 1/4, 0)", "modes_as_cm-1_and_gruneisen_parameter": [[75, 0.8], [90, 1.0], [96, 0.4], [118, 1.1], [119, 0.8], [134, 0.6], [195, 1.18], [230, 0.88], [241, 0.52]]}, {"at": "q = (1/4, 1/4, 1/4)", "modes_as_cm-1_and_gruneisen_parameter": [[77, 1.2], [88, 0.6], [97, 0.7], [115, 0.8], [121, 0.9], [135, 0.6], [195, 1.18], [230, 0.83], [240, 0.51]]}, {"at": "q = (1/4, 1/4, 1/2)", "modes_as_cm-1_and_gruneisen_parameter": [[78, 1.4], [90, 0.8], [95, 0.4], [113, 0.7], [122, 0.9], [135, 0.7], [194, 1.15], [230, 0.8], [238, 0.49]]}]}, "measured": ["The measured bulk modulus is 28.6 GPa, by x-ray diffraction under pressure, on a polycrystal (Rajaji et al., arXiv:1709.00815, 2017).", "Measured: bulk modulus 28.6 GPa (1T, CdI2-type trigonal, powder, high-pressure synchrotron XRD).", "Measured: density 6.26 g/cm³ (CdI2 type, X-ray diffraction).", "Measured: density 6.34 g/cm³ (hexagonal).", "Measured: volume 26.76 Å³/atom (diffraction)."], "structure": {"cell": {"a": 3.78, "c": 6.622}, "sites": [["Ti", "1a", 0, 0, 0], ["Te", "2d", "1/3", "2/3", 0.2565]], "relaxed_in": "r²SCAN+rVV10", "starting_structure": "a measured one from the Crystallography Open Database"}, "ground_state": {"method": "r²SCAN+rVV10", "program": "dft", "energy_above_hull_meV_per_atom": 0, "magnetic_order": "none"}, "notes_on_the_results": {"notes": ["As a check, a set that samples the zone more coarsely (the 6 distinct wavevectors of a superlattice 11.3 Å across, in supercells of up to 18 atoms) gives a mean coefficient of 17.1 × 10⁻⁶/K and a mean Grüneisen parameter of 0.95. Along an axis the two sets' coefficients differ by up to 1.1 × 10⁻⁶/K.", "By 1000 K its length along an axis has changed by over 1.7%, beyond which this first-order theory isn't trusted. At face value, and if the crystal stays solid, its mean coefficients in 10⁻⁶/K are 17.0 at 1000 K, 17.0 at 1300 K and an average of 17.0 from 300 to 1000 K, none of which is counted as a result.", "In the coarser set of wavevectors, the Grüneisen parameters of the groups of modes differ by up to 0.04, and their mean frequencies by up to 1%.", "Modes with a negative Grüneisen parameter cancel under 1% of what the rest adds to the mean coefficient. In the coarser set that share is 0%.", "In DFT the crystal has no imaginary mode at the wavevectors that were calculated for these numbers, at the volume that it has at rest. The electrons are smeared by 0.25 eV, which can hide an instability that comes from states near the Fermi level. The crystal is stable throughout the zone in the learned potentials PET-OMAD, PET-MAD and PET-OMat, on structures that the potentials relaxed and DFT didn't.", "A separate calculation of its harmonic spectrum, by frozen waves, found no imaginary mode at its own wavevectors.", "The remaining notes are on the crystal's structure and ground state.", "Only estimates put some other structures of this formula higher, so one may still be lower. They rest on stored DFT results in the DFT code's r²SCAN, shifted by a fit to the scale of the DFT code's r²SCAN+rVV10. Only the shift depends on structures that a learned potential relaxed."]}, "run_times": {"this_property": ["The learned potential PET-OMAD, relaxation, and quasi-harmonic phonons in supercells (3-atom unit cell): 32 s on 4 vCPUs (Intel Xeon).", "The learned potential PET-MAD, relaxation, and quasi-harmonic phonons in supercells (3-atom unit cell): 72 s on 4 vCPUs (AMD EPYC).", "The learned potential PET-OMat, relaxation, and quasi-harmonic phonons in supercells (3-atom unit cell): 62 s on 4 vCPUs (AMD EPYC).", "r²SCAN+rVV10 single point, 72 runs: from 13 s (3 atoms, 360 k-points) to 43 s (6 atoms, 200 k-points) on 4 vCPUs (AMD EPYC), summing to 31 min.", "r²SCAN+rVV10 single point, 160 runs: from 12 s (9 atoms, 120 k-points) to 40 s (18 atoms, 60 k-points) on 16 vCPUs (AMD EPYC), summing to 57 min.", "Together these used 17 vCPU-hours."]}}